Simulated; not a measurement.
{"formula": "Fe2Zn", "space_group": "I4_1/amd", "property": "magnetic ground state among collinear orders", "method": {"name": "r²SCAN", "program": "dft", "known_error": "On metals of V to Ni other than oxides and halides in our tests, it told rightly whether a magnet has a net moment or is an antiferromagnet in 82 of 96, made strong magnets' net moments 14% too large on average, and gave moments to 13 of 22 that have no magnetic order. Its competing phases and elements may have used any of our builds. Put on one zero, their energies agreed within 0.13 meV per atom in nine of ten, but about one magnetic run in fifty ended in another state."}, "notes": ["The moments are spins alone, and a site's is that within a sphere whose radius is about 0.4 of its atom's shortest bond.", "A label such as Fe1 counts that element's sites, in the structure's order.", "Moments that are too large can reverse the polarisation's sign, as they do in iron.", "r²SCAN puts the magnetic metals Cr, Fe and Co too low in energy beside many of their compounds, so one that has been made can seem unstable, most of all where that element is among its competing phases.", "In our tests r²SCAN made most magnetic metals' net moments too large, a few by over half. A weak moment can be several times too large, and even a large one may not be real."], "caution": "Some of these results are doubtful; see the notes after them.", "values": {"magnetic_order": "ferromagnetic", "kind_of_order_is_decided_in_this_method": true, "net_moment_μB_per_formula_unit": 5.21, "magnetisation_T": 1.65, "site_moments_μB": {"Fe1": 2.78, "Fe2": 2.75, "Zn": -0.09}, "spin_polarisation_at_fermi_level_percent": -37, "list_of_orders": [{"order": "parallel spins", "energy_meV_per_magnetic_atom": 0}, {"order": "spins opposed in none of the Fe1–Fe2 pairs at 2.55 Å, none of the Fe1–Fe1 pairs at 2.58 Å and all of the Fe2–Fe2 pairs at 2.64 Å", "energy_meV_per_magnetic_atom": 77}, {"order": "spins opposed in 1/4 of the Fe1–Fe2 pairs at 2.55 Å, half of the Fe1–Fe1 pairs at 2.58 Å and 1/4 of the Fe2–Fe2 pairs at 2.64 Å", "energy_meV_per_magnetic_atom": 150}, {"order": "spins opposed in all of the Fe1–Fe2 pairs at 2.55 Å, all of the Fe1–Fe1 pairs at 2.58 Å and none of the Fe2–Fe2 pairs at 2.64 Å", "energy_meV_per_magnetic_atom": 286}]}, "structure": {"origin_choice": 2, "cell": {"a": 3.636, "c": 22.26}, "sites": [["Fe", "8e", 0, 0.25, 0.1236], ["Fe", "8e", 0, 0.25, 0.793], ["Zn", "8e", 0, 0.25, 0.292]], "relaxed_in": "r²SCAN", "starting_structure": "a calculated one from the Alexandria database"}, "ground_state": {"method": "r²SCAN", "program": "dft", "energy_above_hull_meV_per_atom": 22}, "notes_on_the_results": {"notes": ["By their coarse meshes of k-points, the list's energies can be several meV off.", "The polarisation is averaged over about 0.1 eV, and is negative since it favours the minority spin.", "This is the lowest state found from 14 collinear starts. The list's distances and energies, per Fe, are from rougher runs with fewer k-points, on the structure relaxed from parallel spins. With the two compared states relaxed and with the full k-points, the best other state lies 67 meV per Fe higher. The list leaves out further states, from +277 up."]}}